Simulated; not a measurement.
{"formula": "TeAt", "space_group": "C2/m", "property": "relaxed structure and formation energy", "method": {"name": "r²SCAN+rVV10", "program": "dft", "known_error": "On crystals of molecules or chains in our tests, it missed measured formation enthalpies by 0.07 eV per atom and volumes by 3% on average."}, "notes": ["A learned potential took the relaxation's first steps, and DFT finished it. No distortion of lower symmetry was looked for, except any that an order of spins or orbitals brings, so the crystal may be unstable against one.", "The values with spin–orbit coupling rest on a further run, with no atom moved. All the others leave it out.", "The hull is built from a list of measured and predicted phases of these elements, in the same method. Most of those were relaxed by a learned potential and then loosely by DFT, which in a few left the potential's cell as it was.", "A label such as Te1 counts that element's sites, in the structure's order.", "Nearly all the compounds of At from which the hull is built are copies of like elements' compounds, so a missing competing phase is likelier than usual.", "Spin–orbit coupling, left out unless a result names it, is strong in At. In our r²SCAN tests it raised four astatides' formation energies by 0.2 eV per At atom, lowered KAtF₄'s by as much, and narrowed the astatides' gaps by up to 0.9 eV.", "Astatine has no stable isotope, so this crystal is radioactive.", "Its two gaps alone don't show whether spin–orbit coupling has inverted the bands.", "Without spin–orbit coupling, a narrow gap in r²SCAN+rVV10 of a compound of Sb, Te, Hg or Tl can be too wide as well as too narrow.", "With spin–orbit coupling a gap in r²SCAN+rVV10 is usually too narrow, unless the bands are inverted, so it needn't be nearer the real one than the gap without."], "caution": "Some of these results are doubtful; see the notes after them.", "values": {"formation_energy_eV_per_atom": -0.02, "energy_above_hull_meV_per_atom": 0, "band_gap_eV": 0.61, "gap_is_direct": false, "least_direct_gap_eV": 0.73, "density_g_per_cm3": 6.92, "volume_Å3_per_atom": 40.5, "magnetic_order": "none", "formation_energy_with_spin_orbit_eV_per_atom": -0.011, "band_gap_with_spin_orbit_eV": 0.1, "least_direct_gap_with_spin_orbit_eV": 0.36, "dimensions_of_bonding": 1, "is_polar": false, "nearest_neighbours_Å": {"Te–At": 2.88, "Te–Te": 2.93}, "neighbours": {"Te1": "1 At at 2.88 Å and 3 Te (2 at 2.93 and 1 at 3.45 Å)", "Te2": "3 Te (2 at 2.93 and 1 at 3.45 Å) and 2 At at 3.21 Å", "At1": "1 Te at 2.88 Å and 1 At at 3.54 Å (Te–At–At 179°)", "At2": "2 Te at 3.21 Å (83° apart) and 1 At at 3.54 Å"}, "lowest_mixture_of_other_formulas": [{"formula": "TeAt3", "space_group": "C2/m", "share_of_atoms": 0.667, "formation_energy_eV_per_atom": -0.027, "structure_is_by_analogy": true}, {"formula": "Te", "share_of_atoms": 0.333}], "energy_above_that_mixture_meV_per_atom": -2}, "structure": {"cell": {"a": 15.919, "b": 4.245, "c": 12.379, "beta": 129.22}, "sites": [["Te", "4i", 0.0788, 0, 0.3348], ["Te", "4i", 0.3041, 0, 0.6836], ["At", "4i", 0.1124, 0, 0.9538], ["At", "4i", 0.3443, 0, 0.3105]], "relaxed_in": "r²SCAN+rVV10", "before_relaxation": {"source": "a guess, made by putting other elements into another crystal's structure, with its cell estimated from like compounds, by learned potentials and a fit to DFT's volumes", "space_group": "C2/m", "cell": {"a": 16.194, "b": 4.288, "c": 12.794, "beta": 128.98}, "sites": [["Te", "4i", 0.0692, 0, 0.3279], ["Te", "4i", 0.3155, 0, 0.689], ["At", "4i", 0.1119, 0, 0.9511], ["At", "4i", 0.3324, 0, 0.3067]]}}, "notes_on_the_results": {"notes": ["With a gap as narrow as this crystal's, r²SCAN+rVV10 can put the wrong valley lowest, as it does in Ge.", "The strongest bonds, judged by their lengths, form chains, and the shortest contact between those is Te–Te at 3.45 Å.", "The formation energy is relative to trigonal Te and solid At₂ (a calculated form, as the solid has never been made).", "Another structure of this formula, one built by analogy with a form of TeI, in space group P-1, lies 7 meV per atom above the crystal.", "The relaxed crystal is itself among the listed phases, one built by analogy with a form of TeI.", "No moments survive from a start with parallel spins.", "The band gap is indirect, from a point near k = (0.1, 0.05, 0.27) to the zone-boundary point k = (1, 0, 0). The least direct gap lies at the zone-boundary point k = (1, 0, 0). Here k is in the reciprocal axes of the conventional cell."]}, "run_times": {"relaxation_and_ground_state": ["The learned potential PET-MAD, first guess at the structure, which DFT may not use (8 atoms): 10 s on 4 vCPUs (AMD EPYC).", "r²SCAN+rVV10 single point, 2 runs (8 atoms): 32 s (40 k-points) and 2.2 min (36 k-points, spin-polarised) on 4 vCPUs (Intel Xeon).", "r²SCAN+rVV10 relaxation, unconverged (8 atoms, 81 k-points, 30 steps): 5.9 min on 16 vCPUs (Intel Xeon).", "r²SCAN+rVV10 relaxation, 2 runs (8 atoms): 34 s (81 k-points, 3 steps) and 2.8 min (120 k-points, 15 steps) on 16 vCPUs (Intel Xeon).", "r²SCAN+rVV10 single point with band energies (8 atoms, 81 k-points, bands at 133 k-points): 32 s on 16 vCPUs (Intel Xeon).", "r²SCAN+rVV10 single point with band energies, 2 runs (8 atoms, 81 k-points): 55 s (bands at 17 k-points) and 69 s (bands at 22 k-points) on 4 vCPUs (Intel Xeon).", "r²SCAN+rVV10+SOC single point with band energies, 2 runs (8 atoms, 40 k-points): 82 s (bands at 10 k-points) and 12 min (with a search for the band edges over many further k-points) on 16 vCPUs (Intel Xeon).", "Together these used 6.6 vCPU-hours."]}}